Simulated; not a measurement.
{"formula": "LaGaAl2", "space_group": "Cmcm", "property": "electric field gradients and quadrupole couplings", "method": {"name": "r²SCAN", "program": "dft", "known_error": "In our tests on 74 crystals, 83 quadrupole couplings of various elements lay typically 10% from the measured ones, and within 25% four times in five, though small ones can be far off."}, "notes": ["The gradients are for atoms at rest. Vzz is the tensor's principal value of largest size. A coupling is the size of eQVzz/h, for the isotope's tabulated quadrupole moment Q (Stone, IAEA, INDC(NDS)-0833, 2021)."], "caution": "Some of these results are doubtful; see the notes after them.", "structure": {"cell": {"a": 6.685, "b": 11.667, "c": 4.537}, "sites": [["La", "4c", 0, 0.1684, 0.25], ["Ga", "4c", 0, 0.6386, 0.25], ["Al", "8g", 0.2038, 0.4346, 0.25]], "relaxed_in": "r²SCAN", "starting_structure": "a calculated one from the Open Quantum Materials Database"}, "values": {"sites": {"La": {"Vzz_1e21_V_per_m2": 1.49, "asymmetry": 0.74, "isotope": "139La", "quadrupole_coupling_size_MHz": 7.41, "highest_NQR_line_MHz": 1.5}, "Ga": {"Vzz_1e21_V_per_m2": -1.46, "asymmetry": 0.13, "isotope": "69Ga", "quadrupole_coupling_size_MHz": 6.02, "highest_NQR_line_MHz": 3.02}, "Al": {"Vzz_1e21_V_per_m2": -0.39, "asymmetry": 0.02, "Vzz_axis": "towards a neighbouring Al", "isotope": "27Al", "quadrupole_coupling_size_MHz": 1.37, "highest_NQR_line_MHz": 0.41}}}, "ground_state": {"method": "r²SCAN", "program": "dft", "energy_above_hull_meV_per_atom": 31, "magnetic_order": "none"}, "notes_on_the_results": {"notes": ["Among the atoms of Al, Vzz lies along 2 different directions.", "By Löwdin's projections, Al's p orbital along the axis of Vzz holds 0.72 electrons, and the two across it 0.67 each on average. These counts move charge from anions to cations, so they compare only between sites with like neighbours, and to about 0.03 electron. In our tests an imbalance of under 0.2 electron followed the gradient poorly.", "At La and Ga, a coarser mesh of k-points may change the gradient by up to a quarter, or by 0.04 × 10²¹ V/m² where it is small."]}, "run_times": {"this_property": ["r²SCAN single point with electric field gradients, 2 runs (8 atoms): 8 s (1,080 k-points) and 30 s (2,304 k-points) on 16 vCPUs (Intel Xeon).", "r²SCAN single point (8 atoms, 480 k-points): 21 s on 4 vCPUs (Intel Xeon).", "Together these used 12 vCPU-minutes."]}}